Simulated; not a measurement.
{"formula": "EuNi2Ga3", "space_group": "Cmcm", "property": "electric field gradients and quadrupole couplings", "method": {"name": "r²SCAN", "program": "our DFT code", "known_error": "In our tests on 74 crystals, none a known magnet or with a U, 83 quadrupole couplings lay typically 10% from the measured ones, but small ones can be far off, and in four salts with nearly degenerate d orbitals Fe's Mössbauer splittings were mostly 1.6 to 3 times too large."}, "notes": ["The gradients are for atoms at rest. Vzz is the tensor's principal value of largest size. A coupling is the size of eQVzz/h, for the isotope's tabulated quadrupole moment Q (Stone, IAEA, INDC(NDS)-0833, 2021). A site's number counts its element's sites in the structure's order.", "Spin–orbit coupling is left out, which can move the gradients at and beside Eu. In our tests it moved some heavy elements' by next to nothing, and Bi's in Bi₂Se₃ by over half.", "The gradient at Ni is less sure than the known error says. In our repeats of gradients over 0.3 × 10²¹ V/m² that passed our other checks, our DFT code's and VASP's sizes differed by over a quarter at 17 of 48 sites of Ni and 12 of 44 of Ir, against 4% of all others.", "We haven't compared a gradient at Eu with measurement, so the known error doesn't cover it.", "The gradients are those of the magnetic state, whose order, uneven filling of the orbitals or slight distortion can give a site a gradient or an asymmetry that the structure's symmetry forbids. Where it makes a site's atoms differ, the largest is given. An NQR line leaves out the hyperfine field of that order, which would split it.", "The remaining notes are on the crystal's structure and ground state.", "r²SCAN puts Eu's filled 4f levels too high, which narrows the gap of a compound of divalent Eu or closes it, and its volume can be 5% too small.", "r²SCAN can choose the wrong magnetic order in a metal."], "caution": "Some of these results are doubtful; see the notes after them.", "values": {"sites": {"Eu": {"Vzz_1e21_V_per_m2": -11.0, "asymmetry": 0.4, "isotope": "151Eu", "quadrupole_coupling_size_MHz": 240, "highest_NQR_line_MHz": 70.0}, "Ni": {"Vzz_1e21_V_per_m2": 1.7, "asymmetry": 0.72, "isotope": "61Ni", "quadrupole_coupling_size_MHz": 6.66, "highest_NQR_line_MHz": 3.6}, "Ga1": {"Vzz_1e21_V_per_m2": -6.42, "asymmetry": 0.69, "Vzz_axis": "along a", "isotope": "69Ga", "quadrupole_coupling_size_MHz": 26.5, "highest_NQR_line_MHz": 14.3}, "Ga2": {"Vzz_1e21_V_per_m2": -8.08, "asymmetry": 0.46, "Vzz_axis": "at 36° to its shortest bond (to Ni)", "isotope": "69Ga", "quadrupole_coupling_size_MHz": 33.4, "highest_NQR_line_MHz": 17.3}}}, "structure": {"cell": {"a": 10.007, "b": 7.738, "c": 5.094}, "sites": [["Eu", "4c", 0, 0.1555, 0.25], ["Ni", "8e", 0.2965, 0, 0], ["Ga", "4c", 0, 0.5612, 0.25], ["Ga", "8g", 0.193, 0.779, 0.25]], "relaxed_in": "r²SCAN", "starting_structure": "a calculated one from the Materials Project"}, "ground_state": {"method": "r²SCAN", "program": "our DFT code", "energy_above_hull_meV_per_atom": 0, "magnetic_order": "antiferromagnetic"}, "notes_on_the_results": {"notes": ["By Löwdin's projections, Ga1's p orbital along the axis of Vzz holds 0.86 electrons, and the two across it 0.75 each on average; Ga2's p orbital along the axis of Vzz holds 0.88 electrons, and the two across it 0.73 each on average. These counts move charge from anions to cations, so they compare only between sites with like neighbours, and to about 0.03 electron. In our tests an imbalance of under 0.2 electron followed the gradient poorly.", "At Eu and Ni, a coarser mesh of k-points may change the gradient by up to a quarter, or by 0.04 × 10²¹ V/m² where it is small."]}, "run_times": {"this_property": ["Our DFT code, r²SCAN single point with electric field gradients, 2 runs (24 atoms, spin-polarised): 2.5 min (240 k-points) and 4.5 min (500 k-points) on 16 vCPUs (AMD EPYC).", "Our DFT code, r²SCAN single point (24 atoms, 240 k-points, spin-polarised): 2.2 min on 16 vCPUs (AMD EPYC).", "Together these used 2.4 vCPU-hours."]}}